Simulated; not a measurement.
{"formula": "YAl3N4", "space_group": "Cm", "property": "a dopant's or impurity's charge states, levels and formation energy", "of": {"defect": "S on N's site", "site": ["N", "2a", 0.3036, 0, 0.2896]}, "series": ["Guests on N's site in YAl3N4 (Cm)", "S on N's site in different crystals"], "results": {"r²SCAN": {"method": {"name": "r²SCAN supercell at one k-point, searched from several starting structures in PBEsol, corrected for its size, and set against HSE06's band edges, with the energies of the states that are stable or nearly so from a larger supercell of 144 atoms", "program": "VASP 6.6.1 for the supercells and the alignment of the band edges, and our DFT code for the host's permittivities, gap in HSE06 and competing phases, with our own scripts for the search, the relaxations and the size correction", "known_error": "As it's run here, 16 levels of single donors were 0.12 eV from measured ones on average, or 39% of their mean depth. It gave no value for 4 more, which may be the harder ones. The tests of the method as it's run here weren't blind: the calculation, and our rules for which values count, were refined after results on those cases had been seen, though nothing was fitted to them. With earlier builds and no larger supercell, a blind test missed our pass mark on 20 donors, whose depths were 0.15 eV from measured ones on average (75% of the mean depth). Formation energies were checked only for 8 interstitial 3d metals in Si, and were 0.43 eV (16%) from measured ones on average, and mostly too low.", "formation_energies": "They are VASP's, all lowered by 0.16 eV, which is our DFT code's difference from it on single points at a charge of +1, each with its own elements. That is because VASP's PAW files here are lighter."}, "values": {"host_band_gap_in_HSE06_eV": 3.71, "stable_charges": [1, 0], "transition_levels": [{"charges": "+1/0", "rests_on": "a hydrogen-like model with r²SCAN's band mass", "above_valence_band_eV": 3.67, "below_conduction_band_eV": 0.04, "kind": "shallow donor"}], "formation_energy_with_fermi_level_at_valence_band_top_eV": {"+1": -2.4, "0": 1.27, "-1": 5.58}, "formation_energy_with_fermi_level_in_mid_gap_eV": -0.55, "growth_for_these_energies": {"favours_the_defect": "most", "chemical_potentials_from_elements_at_0_K_eV": {"S": -3.52, "N": -2.89}, "in_equilibrium_with": ["the phases into which the crystal would decompose, in its place", "solid YN from the Materials Project", "solid Y₃N₂S from OQMD"]}}, "bader_charges": {"method": "Bader's partition of r²SCAN's density in our DFT code, on VASP's structures and spins, in units of e. They are usually much smaller than formal charges.", "by_the_cell's_charge": {"+1": {"guest": -1.68, "atom_that_it_replaces": -2.46, "nearest_neighbours": [{"element": "Y", "count": 1, "mean_charge": 1.97, "in_the_perfect_crystal": 1.93}, {"element": "Al", "count": 4, "mean_charge": 2.47, "in_the_perfect_crystal": 2.48}]}}}, "second_code": {"method": "Our DFT code repeated the stable states in r²SCAN as single points on VASP's structures and spins, with its own PAW files and its own energies of the elements. It then searched each for a lower electronic state, with the spin free and the atoms held. The structures, the band edges, any change in a larger supercell and any hydrogen-like estimate are taken from the first calculation, so those aren't checked.", "formation_energy_from_the_elements_in_mid_gap": {"dft_eV": -1.18, "difference_as_percent": -16.2}, "search_by_charge": {"+1": "It found no state more than 0.05 eV lower."}}}, "HSE06": {"method": {"name": "HSE06 supercell at one k-point, with the atoms relaxed from where r²SCAN left them after a search in PBEsol, and corrected for its size, with r²SCAN's changes of energy in a larger supercell of 144 atoms", "program": "Our DFT code, after the semilocal runs in VASP 6.6.1, with our own scripts for the search, the relaxations and the size correction", "known_error": "As it's run here, 19 levels of single donors were 0.10 eV from measured ones on average, or 32% of their mean depth. It gave no value for 1 more, which may be the harder ones. The tests of the method as it's run here weren't blind: the calculation, and our rules for which values count, were refined after results on those cases had been seen, though nothing was fitted to them. With an earlier build of VASP, no larger supercell and the atoms held, a blind test missed our pass mark on 20 donors, whose depths were 0.13 eV from measured ones on average (59% of the mean depth)."}, "values": {"host_band_gap_eV": 3.73, "stable_charges": [1, 0], "transition_levels": [{"charges": "+1/0", "rests_on": "a hydrogen-like model with r²SCAN's band mass", "above_valence_band_eV": 3.69, "below_conduction_band_eV": 0.04, "kind": "shallow donor"}]}}, "DD-RSH-CAM": {"method": {"name": "DD-RSH-CAM supercell at one k-point, with the atoms relaxed from where r²SCAN left them after a search in PBEsol, and corrected for its size, with r²SCAN's changes of energy in a larger supercell of 144 atoms", "program": "Our DFT code, after the semilocal runs in VASP 6.6.1, with our own scripts for the search, the relaxations and the size correction", "known_error": "As it's run here, 20 levels of single donors were 0.15 eV from measured ones on average, or 50% of their mean depth, and mostly too deep. The tests of the method as it's run here weren't blind: the calculation, and our rules for which values count, were refined after results on those cases had been seen, though nothing was fitted to them. With an earlier build of VASP, no larger supercell and the atoms held, a blind test missed our pass mark on 17 donors, whose depths were 0.19 eV from measured ones on average (79% of the mean depth)."}, "values": {"host_band_gap_eV": 4.26, "stable_charges": [1, 0], "transition_levels": [{"charges": "+1/0", "rests_on": "a hydrogen-like model with r²SCAN's band mass", "above_valence_band_eV": 4.22, "below_conduction_band_eV": 0.04, "kind": "shallow donor"}]}}}, "formation_energy_from_the_elements_in_mid_gap": {"about": "The guest comes from its element at 0 K, and any atom that it replaces returns to its own, so no compound limits their chemical potentials. The Fermi level is in the middle of HSE06's gap, and each method has its own lowest charge there. The elements have r²SCAN's structures and magnetic orders in each method, but for weak moments and moves worth under 0.05 eV, and any change that r²SCAN found in a larger supercell is added in each. Unless it's noted otherwise, the r²SCAN and rev-vdW-DF2 values are VASP's, shifted by our DFT code's difference from it on single points in r²SCAN. The HSE06 value comes from the same code and supercells as its levels, with no dispersion forces. The rev-vdW-DF2 value comes from single points in VASP on r²SCAN's structures and spins, at each charge within 0.5 eV of the lowest in r²SCAN. HSE06's and rev-vdW-DF2's formation energies haven't been checked against measurements.", "r²SCAN": {"program": "VASP, shifted towards our DFT code", "charge": 1, "energy_eV": -1.18}, "HSE06": {"program": "our DFT code", "charge": 1, "energy_eV": -1.4, "by_charge_with_fermi_level_at_valence_band_top_eV": {"+1": -3.27}}, "rev-vdW-DF2": {"program": "VASP, shifted towards our DFT code", "charge": 1, "energy_eV": -0.8}, "agreement": {"on_the_sign": "they agree", "spread_eV": 0.6, "spread_as_percent_of_the_mean_size": 53}}, "explaining_quantities": {"about": "These are for the first supercell, and the charges that came out stable, except those whose energy is only an estimate. Each functional relaxes from the last one's structure, and stops once it's predicted to gain under 8 meV more (16 in r²SCAN, after its first step), so distances may be a few hundredths of an Å off its own minimum, or still the last one's. One k-point can split bonds that should be equal, by as much as 6% for a soft centre in a narrow gap, and so a splitting of that size doesn't show a real distortion. A guest's move off its site may be false too. Orbitals are Kohn–Sham ones at the supercell's one k-point, which misses the band edges, and count from that functional's own valence-band top with no correction for the cell's charge, so they aren't transition levels. The nearest atoms needn't all be bonded.", "host_band_edges_on_r²SCAN's_structure_with_the_mean_potentials_aligned": {"r²SCAN": {"valence_band_top_eV": 0.0, "conduction_band_bottom_eV": 2.99}, "HSE06": {"valence_band_top_eV": -0.67, "conduction_band_bottom_eV": 3.04}}, "host_static_permittivity_in_r²SCAN_principal_values": [9.7, 9.8, 11.6], "r²SCAN": {"moments_and_shares": "within VASP's atomic spheres", "nearest_atoms_of_the_replaced_atom_Å": {"Al": [2.0, 2.0, 2.02, 2.06]}, "by_charge": {"+1": {"nearest_atoms_Å": {"Al": [2.32, 2.32, 2.38, 2.78]}, "guest_off_its_site_Å": 0.06, "largest_move_of_a_host_atom_Å": 0.79, "the_cell's_moment_μB": 0, "highest_filled_orbital": {"eV": -0.14, "percent_on_the_guest": 1}, "lowest_empty_orbital": {"eV": 3.76, "percent_on_the_guest": 1}}}}, "HSE06": {"moments_and_shares": "Hirshfeld's and Voronoi's, in our DFT code", "nearest_atoms_of_the_replaced_atom_Å": {"Al": [2.0, 2.0, 2.03, 2.07]}, "by_charge": {"+1": {"nearest_atoms_Å": {"Al": [2.33, 2.33, 2.39, 2.8]}, "guest_off_its_site_Å": 0.07, "largest_move_of_a_host_atom_Å": 0.82, "the_cell's_moment_μB": 0, "highest_filled_orbital": {"eV": -0.14, "percent_on_the_guest": 2}, "lowest_empty_orbital": {"eV": 4.54, "percent_on_the_guest": 1}}}}, "DD-RSH-CAM": {"moments_and_shares": "Hirshfeld's and Voronoi's, in our DFT code", "nearest_atoms_of_the_replaced_atom_Å": {"Al": [2.0, 2.0, 2.03, 2.07]}, "by_charge": {"+1": {"nearest_atoms_Å": {"Al": [2.33, 2.33, 2.39, 2.83]}, "guest_off_its_site_Å": 0.07, "largest_move_of_a_host_atom_Å": 0.83, "the_cell's_moment_μB": 0, "highest_filled_orbital": {"eV": -0.14, "percent_on_the_guest": 2}, "lowest_empty_orbital": {"eV": 5.15, "percent_on_the_guest": 1}}}}}, "structure": {"host": {"relaxed_in": "r²SCAN", "relaxed_by": "our DFT code", "cell": {"a": 11.845, "b": 3.271, "c": 5.736, "beta": 118.34}, "sites": [["Y", "2a", 0, 0, 0], ["Al", "2a", 0.2359, 0, 0.8852], ["Al", "2a", 0.4979, 0, 0.4855], ["Al", "2a", 0.7508, 0, 0.414], ["N", "2a", 0.053, 0, 0.6809], ["N", "2a", 0.3036, 0, 0.2896], ["N", "2a", 0.5731, 0, 0.2669], ["N", "2a", 0.7878, 0, 0.784]], "starting_structure": "an ordered model of a disordered alloy, made by putting other elements into a structure from the Materials Project or the Crystallography Open Database and relaxing it with the learned potential PET-OMat"}, "defect_in_r²SCAN": {"supercell_vectors_Å": [[0.0, -9.812, 0.0], [9.133, 0.0, 5.029], [-8.634, -4.906, 5.067]], "the_16_nearest_atoms_from_the_guest_by_charge_Å": {"+1": [["Al", -1.18, -1.86, 0.73], ["Al", -1.18, 1.86, 0.73], ["Al", 0.24, 0.0, -2.37], ["Al", 2.41, 0.0, 1.39], ["Y", -2.87, 0.0, -1.44], ["N", -2.8, 1.66, -0.11], ["N", -2.8, -1.66, -0.11], ["N", 1.11, -1.65, -2.61], ["N", 1.11, 1.65, -2.61], ["N", -0.07, -3.3, 0.06], ["N", -0.07, 3.3, 0.05], ["N", 1.96, 1.68, 2.07], ["N", 1.96, -1.68, 2.07], ["N", 3.38, 0.0, -0.12], ["N", -1.64, -1.67, 2.55], ["N", -1.64, 1.67, 2.55]]}}}, "notes": {"on all the methods": ["Charges from +1 to −1 were calculated, in a supercell of 72 atoms whose images lie 9.8 Å apart. There, at one mean-value k-point, away from Γ, VASP relaxed 55 defect structures with PBEsol, and then, with r²SCAN, the best at each charge that the defect held. A relaxation stops, often at its first step in the second functional, once it is predicted to gain under 4 meV more in the first or 8 meV in the second (16 after its first step), and that gain is counted. One that runs out of steps may have up to 50 meV left. The size correction (after Kumagai and Oba) uses a static permittivity of 9.7 to 11.6 by axis. Of the structures in PBEsol, 4 began from random distortions on the reported site, at a charge of +1. Where PBEsol left other forms near the best there, the lowest few were relaxed in r²SCAN too. That stage found no clearly lower state that is counted. Each of three sites of N had its own search through the charges. The numbers here are for the site N2, on which the defect costs least in r²SCAN, to within 0.05 eV, at a charge of +1. Of the four sites that N has, only three were calculated.", "The levels on the other sites are only for information, and are from r²SCAN's energies in the first supercell, counted from HSE06's valence-band top. On N1 it costs 2.01 eV more in mid-gap, and has (+1/0) at 3.63 eV. On N3 it costs 3.27 eV more in mid-gap, and has (+1/0) at 3.25 eV.", "Only the nearest neighbours are listed, so longer bonds may be left out.", "An element's sites are numbered in the order in which the structure lists them.", "Every value leaves out spin–orbit coupling, which in r²SCAN hardly changes the host's gap.", "The host was relaxed with its symmetry kept. On a coarser k-mesh that both codes took, VASP's gap with the supercell's PAW files differs from our DFT code's in HSE06 by −0.021 eV (−0.6%), and in DD-RSH-CAM by −0.032 eV (−0.8%).", "DD-RSH-CAM's share of exact exchange comes from the electronic permittivity in r²SCAN, and wasn't made self-consistent. Fitted to the screening in the random-phase approximation on r²SCAN's bands, its inverse range is 1.39 Å⁻¹.", "The search can still miss a lower structure. In 91 settled defects of a random sample, twelve further random starting structures at each charge that they held lowered the least energy at some Fermi level by over 0.1 eV in 11, in r²SCAN's first supercell. The median of those falls was 0.4 eV (17% of the gap), and the largest 1.9 eV. Counting unstable charges too, 27 of 424 states fell by over 0.1 eV. This record's values include no such further random structures.", "To scale any error here, 0.1 eV is 2.7% of this crystal's gap in HSE06. The tests and other runs of ours that the methods' notes cite mostly used earlier builds of the programs."], "on r²SCAN": ["Aligned by the mean electrostatic potential, HSE06's valence-band top lies 0.67 eV below r²SCAN's, and its conduction-band bottom 0.05 eV above r²SCAN's, whose gap is 2.99 eV with the supercell's settings. Unless it is said below, a deep level stays put while those edges move, so its depth changes by that edge's shift.", "With r²SCAN, VASP also relaxed the states that are stable or nearly so in a larger supercell, of 144 atoms whose images lie 12.4 Å apart, and corrected them likewise. That changed their energies by −0.15 eV at +1. The results include those changes, while the structures are the first cell's. Any other charge takes the change of the nearest one that was repeated. Counting from the valence-band top, the first cell alone gave (+1/0) shallow, about 0.037 eV from the conduction-band bottom by a hydrogen-like model. A still larger cell might move the formation energy by up to as much again, either way.", "The level (+1/0) is shallow: no deeper state of its electron was found by a search that began in PBEsol, and a hydrogen-like model with a calculated band mass of 0.29 free-electron masses binds it by roughly 0.037 eV. No negative state was found to be stable in the gap (though the crossing (+1/−1) lies only 0.28 eV inside the conduction band).", "At a charge of +1, it has 4 Al at 2.32 to 2.78 Å and 1 Y at 3.21 Å, where N had 4 Al at 2.00 to 2.06 Å and 1 Y at 3.16 Å, and one Al atom has moved 0.8 Å away from the defect's site.", "At a charge of −1 it or the atoms near it can rearrange, but the best such structure that was found misses being stable by 0.60 eV where it comes nearest: it has 3 Al at 2.35 to 2.43 Å and 1 Y at 3.02 Å, where N had 4 Al at 2.00 to 2.06 Å and 1 Y at 3.16 Å (of which 1 Al is now 3.04 Å away), and one Al atom has moved 1.0 Å away from the defect's site.", "These energies put the crystal 276 meV per atom above its competing phases of other formulas, so it is taken as level with them, which narrows the chemical potentials' range or fixes them.", "N₂ is taken as no richer than at 1000 K and 1 bar, and all else is at 0 K. With the Fermi level less than 2.40 eV above the valence-band top its energy is below zero, so it would form until it had pushed the Fermi level back. No growth is in equilibrium with so unstable a crystal. ", "The supercell's shape and volume were held, and the strain around this S reaches its images, so the formation energies may be too high or too low.", "HSE06 often makes so wide a gap too narrow, by a few tenths of an eV or, in the widest, by over 2 eV, so levels may lie further from one edge or both than is given, and one just inside the true gap may be missed. The edges' error also passes into the formation energies of charged states, and of those with a shallow or localised carrier.", "The chemical potentials rest on energies at 0 K in r²SCAN, by our DFT code, of the elements, the host and any competing phases, each relaxed within its symmetry and searched for lower magnetic states in small cells. Those phases were picked from lists of known and predicted crystals by earlier calculations and learned potentials' estimates, so one may have been missed. Unmeasured cells that seem to be only the host with a little of the guest weren't counted.", "The formation energy depends only on the difference between the two chemical potentials, and other pairs may give the same.", "The potentials depend on a compound of which our lists have no measured structure. If it isn't really so stable, the defect would usually cost less."], "on HSE06": ["Our DFT code then relaxed the perfect cell and three of the defect's structures in HSE06, on the same lattice. The perfect cell's atoms moved by up to 0.01 Å, which gained 0.02 eV, and the defect's structures were given the same moves beforehand. The valence-band top and the gap of 3.73 eV are HSE06's by our DFT code for the crystal's own cell, whose atoms were relaxed likewise, but on a k-mesh and with its symmetry kept. That widened the gap by 0.02 eV.", "At each structure's end our DFT code searched for a lower electronic state, with the net spin free. The atoms were held in that search, so it can miss a state that is lower only once they have moved. For the states that count it found none more than 0.03 eV lower.", "With r²SCAN, VASP also relaxed the states that are stable or nearly so in a larger supercell, of 144 atoms whose images lie 12.4 Å apart, and corrected them likewise. That changed their energies by −0.15 eV at +1. HSE06 wasn't run in that cell, and its energies at those charges are given the same changes. Any other charge takes the change of the nearest one that was repeated.", "As the Fermi level rises through the gap, the defect's charge goes from +1 to 0. (+1/0) is shallow: no deeper state of its electron was found, and a hydrogen-like model with a calculated band mass of 0.29 free-electron masses binds it by roughly 0.037 eV. No negative state was found to be stable in the gap (though the crossing (+1/−1) lies only 0.18 eV inside the conduction band).", "Counting from the valence-band top, the study from r²SCAN's energies, in HSE06's gap of 3.71 eV on r²SCAN's structure, has (+1/0) shallow, about 0.037 eV from the conduction-band bottom by a hydrogen-like model.", "At a charge of +1, it has 4 Al at 2.33 to 2.80 Å and 1 Y at 3.21 Å, where N had 4 Al at 2.00 to 2.07 Å and 1 Y at 3.16 Å, and one Al atom has moved 0.8 Å away from the defect's site.", "At a charge of −1 it can rearrange, but the best such structure that was found misses being stable by 0.40 eV where it comes nearest: it has 3 Al at 2.35 to 2.43 Å and 1 Y at 3.03 Å, where N had 4 Al at 2.00 to 2.07 Å and 1 Y at 3.16 Å (of which 1 Al is now 3.04 Å away), and one Al atom has moved 1.0 Å away from the defect's site.", "The defect's own relaxation in HSE06 gained 0.02 eV at +1, 0.05 eV at 0 and 0.01 eV at −1.", "A shallow level's depth isn't the hybrid's own, since the model takes the mass and permittivity that the study in r²SCAN used. HSE06 often makes so wide a gap too narrow, by a few tenths of an eV or, in the widest, by over 2 eV, so levels may lie further from one edge or both than is given, and one just inside the true gap may be missed."], "on DD-RSH-CAM": ["Our DFT code then relaxed the perfect cell and three of the defect's structures in DD-RSH-CAM, on the same lattice. The perfect cell's atoms moved by up to 0.01 Å, which gained 0.03 eV, and the defect's structures were given the same moves beforehand. The valence-band top and the gap of 4.26 eV are DD-RSH-CAM's by our DFT code for the crystal's own cell, whose atoms were relaxed likewise, but on a k-mesh and with its symmetry kept. That widened the gap by 0.04 eV. DD-RSH-CAM's share of exact exchange falls from 100% at short range to 20% at long range, which is the inverse of the crystal's electronic permittivity, and is half way between at 0.3 Å.", "At each structure's end our DFT code searched for a lower electronic state, with the net spin free. The atoms were held in that search, so it can miss a state that is lower only once they have moved. For the states that count it found none more than 0.03 eV lower.", "With r²SCAN, VASP also relaxed the states that are stable or nearly so in a larger supercell, of 144 atoms whose images lie 12.4 Å apart, and corrected them likewise. That changed their energies by −0.15 eV at +1. DD-RSH-CAM wasn't run in that cell, and its energies at those charges are given the same changes. Any other charge takes the change of the nearest one that was repeated.", "As the Fermi level rises through the gap, the defect's charge goes from +1 to 0. (+1/0) is shallow: no deeper state of its electron was found, and a hydrogen-like model with a calculated band mass of 0.29 free-electron masses binds it by roughly 0.037 eV. No negative state was found to be stable in the gap (though the crossing (+1/−1) lies only 0.08 eV inside the conduction band).", "Counting from the valence-band top, the study from r²SCAN's energies, in HSE06's gap of 3.7 eV, has (+1/0) shallow, about 0.037 eV from the conduction-band bottom by a hydrogen-like model.", "At a charge of +1, it has 4 Al at 2.33 to 2.83 Å and 1 Y at 3.19 Å, where N had 4 Al at 2.00 to 2.07 Å and 1 Y at 3.16 Å, and one Al atom has moved 0.8 Å away from the defect's site.", "At a charge of −1 it can rearrange, but the best such structure that was found misses being stable by 0.20 eV where it comes nearest: it has 3 Al at 2.36 to 2.42 Å and 1 Y at 3.01 Å, where N had 4 Al at 2.00 to 2.07 Å and 1 Y at 3.16 Å (of which 1 Al is now 3.10 Å away), and one Al atom has moved 1.0 Å away from the defect's site.", "The defect's own relaxation in DD-RSH-CAM gained 0.03 eV at +1, 0.06 eV at 0 and 0.04 eV at −1.", "A shallow level's depth isn't the hybrid's own, since the model takes the mass and permittivity that the study in r²SCAN used."]}, "run_times": ["HSE06 single point, with a search for lower states, in our DFT code (72 atoms): 175 s on 8 vCPUs (AMD EPYC).", "HSE06 relaxation, with a search for lower states, in our DFT code, 4 runs (72 atoms): 117 to 984 s each on 8 vCPUs (AMD EPYC, Intel Xeon).", "HSE06 band edges of the host in our DFT code (8 atoms): 15 s on 16 vCPUs (AMD EPYC).", "HSE06 relaxation of the host's own cell in our DFT code (8 atoms): 34 s on 8 vCPUs (AMD EPYC).", "HSE06 band edges of the host in our DFT code (8 atoms): 35 s on 8 vCPUs (Intel Xeon).", "DD-RSH-CAM single point, with a search for lower states, in our DFT code (72 atoms): 261 s on 8 vCPUs (AMD EPYC).", "DD-RSH-CAM relaxation, with a search for lower states, in our DFT code, 4 runs (72 atoms): 179 to 1,622 s each on 8 vCPUs (AMD EPYC, Intel Xeon).", "DD-RSH-CAM band edges of the host in our DFT code (8 atoms): 25 s on 16 vCPUs (AMD EPYC).", "DD-RSH-CAM relaxation of the host's own cell in our DFT code (8 atoms): 42 s on 8 vCPUs (AMD EPYC).", "DD-RSH-CAM band edges of the host in our DFT code (8 atoms): 39 s on 8 vCPUs (AMD EPYC).", "HSE06 single point of a reference in our DFT code, 2 runs (2 to 32 atoms): 8 to 83 s each on 8 vCPUs (AMD EPYC).", "r²SCAN single point, with a search for lower states, in our DFT code, 2 runs (72 atoms): 29 to 45 s each on 8 vCPUs (AMD EPYC).", "r²SCAN single point of a reference in our DFT code, 2 runs (2 to 32 atoms): 3 to 6 s each on 8 vCPUs (AMD EPYC)."]}